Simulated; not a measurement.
{"series": "Fluorite oxides with 4 Al on cation sites, 2 Ce on cation sites and 2 anion vacancies, in a cell of 32 formula units, stress-free", "what_changes": "the host", "about": "These values are gathered from the members' own records, and the series may have further members that aren't given here. A pair of members is compared in the methods that have both. The methods disagree on it if two put it in opposite orders, each by more than any stated margin, and it's otherwise too close to tell if one is within that margin. Signs are counted likewise. A percentage is null where the mean size is within the margin. Agreement between methods doesn't show that they're right.", "quantities": [{"quantity": "the monoclinic (P2₁/c) phase's energy over the polar phase's, in meV per formula unit", "methods_and_checks": ["DFT, from structures that the learned potential PET-MAD proposed. Each semilocal functional has its own relaxations, and any other method is a single point on those of r²SCAN+rVV10. The nearest checks against measurements follow, for r²SCAN+rVV10. The tetragonal phase's energy over the monoclinic's at 0 K, against the heats of that change in hot HfO2 and ZrO2: 28% too high on 2 values (mark 30%); the change is 98% off. This missed our marks. Whether the dopants with which one lab found a high remanent polarisation (Y, La, Sr, Ba, Nd, Sm and Er) favour polar over monoclinic HfO2, at 6.25%, more than those with a low one (Al, Ga, In, Mg, Co and Ni): 42 of 42 pairs go the right way. This met our marks. The order within either group wasn't tested. Which way HfO2's phases move with more Y, Sr, Ba, Mg or Ce, against experiment: 5 of 6 go the right way. This met our marks. The wrong one is Mg's."], "members": [{"member": "Hf0.5Zr0.5O2", "r²SCAN": -53.0, "PBEsol": -48.9, "LDA": -37.0, "HSE06": -62.9}, {"member": "HfO2", "r²SCAN": -59.7, "PBEsol": -53.8, "LDA": -42.8, "HSE06": -68.4}]}, {"quantity": "the tetragonal (P4₂/nmc) phase's energy over the polar phase's, in meV per formula unit", "methods_and_checks": ["DFT, from structures that the learned potential PET-MAD proposed. Each semilocal functional has its own relaxations, and any other method is a single point on those of r²SCAN+rVV10. The nearest checks against measurements follow, for r²SCAN+rVV10. The tetragonal phase's energy over the monoclinic's at 0 K, against the heats of that change in hot HfO2 and ZrO2: 28% too high on 2 values (mark 30%); the change is 98% off. This missed our marks. Whether the dopants with which one lab found a high remanent polarisation (Y, La, Sr, Ba, Nd, Sm and Er) favour polar over monoclinic HfO2, at 6.25%, more than those with a low one (Al, Ga, In, Mg, Co and Ni): 42 of 42 pairs go the right way. This met our marks. The order within either group wasn't tested. Which way HfO2's phases move with more Y, Sr, Ba, Mg or Ce, against experiment: 5 of 6 go the right way. This met our marks. The wrong one is Mg's."], "members": [{"member": "Hf0.5Zr0.5O2", "note": "Its own record lists a doubt. The cell that is listed as tetragonal is so only on average. It has distorted with the cell's own period, and only 46% of the Hf and Zr that could have eight bonds keep them. An undistorted tetragonal phase would lie higher.", "r²SCAN": -54.8, "PBEsol": -49.0, "LDA": -53.9, "HSE06": -60.7}, {"member": "HfO2", "note": "Its own record lists a doubt. The cell that is listed as tetragonal is so only on average. It has distorted with the cell's own period, and only 41% of the Hf and Zr that could have eight bonds keep them. An undistorted tetragonal phase would lie higher.", "r²SCAN": -45.8, "PBEsol": -40.0, "LDA": -41.6, "HSE06": -55.3}]}, {"quantity": "the polar phase's gap, in eV", "methods_and_checks": ["DFT, from structures that the learned potential PET-MAD proposed. Each semilocal functional has its own relaxations, and any other method is a single point on those of r²SCAN+rVV10. The gap counts a defect's level. The nearest checks against measurements follow. The HSE06 gap, against a film of Hf0.5Zr0.5O2: 6% too high on 1 value (mark 10%). This met our marks."], "members": [{"member": "Hf0.5Zr0.5O2", "r²SCAN+rVV10": 1.88, "r²SCAN": 1.89, "PBEsol": 1.67, "LDA": 1.69, "HSE06": 3.4}, {"member": "HfO2", "r²SCAN+rVV10": 1.82, "r²SCAN": 1.82, "PBEsol": 1.62, "LDA": 1.64, "HSE06": 3.34}], "agreement": {"margin": 0.03, "all methods": {"on_each_member's_sign": {"agree": 2, "disagree": 0}, "on_each_pair's_order": {"agree": 1, "disagree": 0}}, "r²SCAN against r²SCAN+rVV10": {"on_each_member's_sign": {"agree": 2, "disagree": 0}, "on_each_pair's_order": {"agree": 1, "disagree": 0}, "mean_difference": 0.005, "mean_absolute_difference_as_percent_of_the_mean_size": 0.3, "mean_absolute_difference_in_changes_between_members_as_percent_of_their_mean_size": 16.7}, "PBEsol against r²SCAN+rVV10": {"on_each_member's_sign": {"agree": 2, "disagree": 0}, "on_each_pair's_order": {"agree": 1, "disagree": 0}, "mean_difference": -0.205, "mean_absolute_difference_as_percent_of_the_mean_size": 11.1, "mean_absolute_difference_in_changes_between_members_as_percent_of_their_mean_size": 16.7}, "LDA against r²SCAN+rVV10": {"on_each_member's_sign": {"agree": 2, "disagree": 0}, "on_each_pair's_order": {"agree": 1, "disagree": 0}, "mean_difference": -0.185, "mean_absolute_difference_as_percent_of_the_mean_size": 10.0, "mean_absolute_difference_in_changes_between_members_as_percent_of_their_mean_size": 16.7}, "HSE06 against r²SCAN+rVV10": {"on_each_member's_sign": {"agree": 2, "disagree": 0}, "on_each_pair's_order": {"agree": 1, "disagree": 0}, "mean_difference": 1.52, "mean_absolute_difference_as_percent_of_the_mean_size": 82.2, "mean_absolute_difference_in_changes_between_members_as_percent_of_their_mean_size": 0.0}}}, {"quantity": "the barrier to uniform reversal across the cation planes, in meV per formula unit", "methods_and_checks": ["DFT, from structures that the learned potential PET-MAD proposed. Each semilocal functional has its own relaxations, and any other method is a single point on those of r²SCAN+rVV10. A barrier is its top over the starting state, so it leaves out the larger climb from any lower structure on the way. Barriers have no measured values. The nearest checks against measurements follow, for r²SCAN+rVV10. The steepest slope of a uniform reversal's energy against its polarisation, on the route where it's least, against the coercive fields along c of (111) HfO2 films with Ce, Y or Zr: 7.7 times as large on 5 values (mark 50%). This missed our marks. Films switch by nuclei and moving walls."], "members": [{"member": "Hf0.5Zr0.5O2", "note": "Its own record lists a doubt. In r²SCAN, the reversed state of the route across the cation planes distorted past our own limits for counting it as that phase, or changed its variant.", "r²SCAN+rVV10": 159.2, "PBEsol": 160.4, "LDA": 153.0, "HSE06": 195.4}, {"member": "HfO2", "r²SCAN+rVV10": 174.8, "r²SCAN": 191.2, "PBEsol": 174.5, "LDA": 167.0, "HSE06": 207.5}], "agreement": {"margin": 2.0, "all methods": {"on_each_member's_sign": {"agree": 2, "disagree": 0}, "on_each_pair's_order": {"agree": 1, "disagree": 0}}, "PBEsol against r²SCAN+rVV10": {"on_each_member's_sign": {"agree": 2, "disagree": 0}, "on_each_pair's_order": {"agree": 1, "disagree": 0}, "mean_difference": 0.45, "mean_absolute_difference_as_percent_of_the_mean_size": 0.4, "mean_absolute_difference_in_changes_between_members_as_percent_of_their_mean_size": 9.6}, "LDA against r²SCAN+rVV10": {"on_each_member's_sign": {"agree": 2, "disagree": 0}, "on_each_pair's_order": {"agree": 1, "disagree": 0}, "mean_difference": -7.0, "mean_absolute_difference_as_percent_of_the_mean_size": 4.2, "mean_absolute_difference_in_changes_between_members_as_percent_of_their_mean_size": 10.3}, "HSE06 against r²SCAN+rVV10": {"on_each_member's_sign": {"agree": 2, "disagree": 0}, "on_each_pair's_order": {"agree": 1, "disagree": 0}, "mean_difference": 34.5, "mean_absolute_difference_as_percent_of_the_mean_size": 20.6, "mean_absolute_difference_in_changes_between_members_as_percent_of_their_mean_size": 22.4}}}, {"quantity": "the barrier on the lowest free path found, in meV per formula unit", "methods_and_checks": ["DFT, from structures that the learned potential PET-MAD proposed. Each semilocal functional has its own relaxations, and any other method is a single point on those of r²SCAN+rVV10. A barrier is its top over the starting state, so it leaves out the larger climb from any lower structure on the way. On a free path the rows of atoms needn't reverse in step, so its barrier depends on the cell's size. The main method is r²SCAN+rVV10. The other methods have only the saddle that is highest in the main one. Barriers have no measured values. The nearest checks against measurements follow, for r²SCAN+rVV10. The steepest slope of a uniform reversal's energy against its polarisation, on the route where it's least, against the coercive fields along c of (111) HfO2 films with Ce, Y or Zr: 7.7 times as large on 5 values (mark 50%). This missed our marks. Films switch by nuclei and moving walls."], "members": [{"member": "Hf0.5Zr0.5O2", "note": "Not every route had a reversed state to search towards.", "r²SCAN+rVV10": 55.4, "r²SCAN": 54.7, "PBEsol": 54.9, "LDA": 56.8, "HSE06": 58.1}, {"member": "HfO2", "note": "Not every route had a reversed state to search towards. Its own record lists a doubt. In PET-MAD the free path passes through a structure 16 meV per formula unit below both polar states. The barrier that is given counts from the start, and the climb out of that structure is larger. The structure found as the free path's top lies no higher than an end of its path in HSE06 (4.4 meV per formula unit), so it's no top there, and isn't given as a barrier.", "r²SCAN+rVV10": 15.0, "r²SCAN": 9.4, "PBEsol": 13.2, "LDA": 13.7}], "agreement": {"margin": 2.0, "all methods": {"on_each_member's_sign": {"agree": 2, "disagree": 0}, "on_each_pair's_order": {"agree": 1, "disagree": 0}}, "r²SCAN against r²SCAN+rVV10": {"on_each_member's_sign": {"agree": 2, "disagree": 0}, "on_each_pair's_order": {"agree": 1, "disagree": 0}, "mean_difference": -3.15, "mean_absolute_difference_as_percent_of_the_mean_size": 8.9, "mean_absolute_difference_in_changes_between_members_as_percent_of_their_mean_size": 12.1}, "PBEsol against r²SCAN+rVV10": {"on_each_member's_sign": {"agree": 2, "disagree": 0}, "on_each_pair's_order": {"agree": 1, "disagree": 0}, "mean_difference": -1.15, "mean_absolute_difference_as_percent_of_the_mean_size": 3.3, "mean_absolute_difference_in_changes_between_members_as_percent_of_their_mean_size": 3.2}, "LDA against r²SCAN+rVV10": {"on_each_member's_sign": {"agree": 2, "disagree": 0}, "on_each_pair's_order": {"agree": 1, "disagree": 0}, "mean_difference": 0.05, "mean_absolute_difference_as_percent_of_the_mean_size": 3.8, "mean_absolute_difference_in_changes_between_members_as_percent_of_their_mean_size": 6.7}}}, {"quantity": "the polarisation that reverses across the cation planes, in μC/cm²", "methods_and_checks": ["DFT, from structures that the learned potential PET-MAD proposed. Each semilocal functional has its own relaxations, and any other method is a single point on those of r²SCAN+rVV10. The nearest checks against measurements follow, for r²SCAN+rVV10. The polarisation by the tetragonal route, against spontaneous ones inferred from Y-doped HfO2 films: 12% off on 3 values (mark 20%). This met our marks. That polarisation, against √3 times the remanent one of (111) HfO2 films with Ce, Y or Zr: 2.1 times as large on 5 values (mark 20%); the changes are 46% off; 2 of 2 go the right way. This missed our marks. A remanent value counts only the part of a film that is polar and switches."], "members": [{"member": "Hf0.5Zr0.5O2", "note": "Its own record lists a doubt. In r²SCAN, the reversed state of the route across the cation planes distorted past our own limits for counting it as that phase, or changed its variant.", "r²SCAN+rVV10": 83.9, "PBEsol": 83.9, "LDA": 84.9}, {"member": "HfO2", "r²SCAN+rVV10": 81.1, "r²SCAN": 85.3, "PBEsol": 81.1, "LDA": 81.0}], "agreement": {"margin": 0.3, "all methods": {"on_each_member's_sign": {"agree": 2, "disagree": 0}, "on_each_pair's_order": {"agree": 1, "disagree": 0}}, "PBEsol against r²SCAN+rVV10": {"on_each_member's_sign": {"agree": 2, "disagree": 0}, "on_each_pair's_order": {"agree": 1, "disagree": 0}, "mean_difference": 0.0, "mean_absolute_difference_as_percent_of_the_mean_size": 0.0, "mean_absolute_difference_in_changes_between_members_as_percent_of_their_mean_size": 0.0}, "LDA against r²SCAN+rVV10": {"on_each_member's_sign": {"agree": 2, "disagree": 0}, "on_each_pair's_order": {"agree": 1, "disagree": 0}, "mean_difference": 0.45, "mean_absolute_difference_as_percent_of_the_mean_size": 0.7, "mean_absolute_difference_in_changes_between_members_as_percent_of_their_mean_size": 39.3}}}]}